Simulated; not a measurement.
{"material": "amorphous SiO₂/largely crystalline HfO₂ with an oxide layer of 75% Ge and 25% Ta", "family": "dipole layers between amorphous silica and largely crystalline hafnia", "design": {"dopant": "Ta", "codopant": "Ge", "share": 75}, "added_cations_1e14_per_cm2": {"Ge": 5.44, "Ta": 1.81}, "method": "Learned potentials made this structure. NEP89 quenched the two films, and PET-MAD relaxed them, and then, with every mass set to 25 u, melted the middle of the stack at 5000 K, held it at 3200 K for 4.5 ps, cooled it to 1400 K in 9 ps and then to 100 K, and relaxed it. r²SCAN at 500 eV (PAW, Γ point, dipole correction) then relaxed it for up to 12 steps, towards 0.12 eV/Å. Atoms tagged 0 stayed where the potentials put them, and those tagged 2 moved as one body. The undoped stacks' and crystalline oxides' values were calculated beforehand in the DFT code, with the same PAW files. A threshold shift is the vacuum step of a blank, which is the same stack with a layer of HfO₂, less this stack's.", "check_against_measurements": "This method missed its check: for six elements, differences between mean shifts were 0.32 V off, where 0.25 was allowed and predicting no change gives 0.44. That supports a large change's direction, and not its size. The other quantities are unchecked. No measured shift was compared for Ge.", "limits": "There is no silicon channel, gate metal or fixed charge, and the layer was put at the interface by hand. The potentials have no explicit long-range electrostatics. PET-MAD's energies favour large dipoles more than r²SCAN's do, so it probably exaggerates differences between layers. The slab's free faces can set its gap. The melt's height is fixed by an assumed volume for each oxide, which the added thickness mostly repeats.", "note": "This is one small glass. Its step scatters from glass to glass by 0.6 to 1.2 V, depending on the layer, so only the mean of many is a prediction. A state's shares are as the DFT code divides it among the atoms, and another division would give other shares.", "zero_of_the_shifts": "The blank only adds HfO₂ to HfO₂, which should shift nothing, yet its vacuum step lies 0.26 ± 0.05 V from that of the stack with no layer, for an unknown cause. So the zero of these shifts is unsure by about that much, and those from the blank were mostly more negative than the measured ones. This layer's mean shift is negative from the blank and positive from the stack with no layer, so the calculation doesn't show which way it moves a threshold.", "threshold_shift_of_all_cells_V": {"mean": -0.209, "standard_error": 0.072, "cells": 126, "mean_from_the_stack_with_no_layer": 0.06}, "r2SCAN": {"vacuum_step_hafnia_less_silica_eV": -0.883, "slab_gap_eV": 3.819, "highest_filled_state_shares": {"Si": 0.0, "O": 0.95, "Hf": 0.05, "Ta": 0.0, "Ge": 0.0}, "lowest_empty_state_shares": {"Si": 0.02, "O": 0.53, "Hf": 0.27, "Ta": 0.02, "Ge": 0.15}, "threshold_shift_V": -0.95, "largest_force_left_eV_per_angstrom": 0.063, "dopants": {"Ge": {"effective_coordination_number": 3.94, "oxygen_bond_angstrom": 1.753, "share_of_its_oxygens_on_Si": 0.35, "share_of_its_oxygens_on_Hf": 0.4}, "Ta": {"effective_coordination_number": 5.33, "oxygen_bond_angstrom": 1.971, "share_of_its_oxygens_on_Si": 0.31, "share_of_its_oxygens_on_Hf": 0.62}}, "Si_O_Si_bridges": 41, "oxygens_on_one_Si": 15, "O_O_bonds": 0}, "structure_from_the_learned_potentials": {"cell_angstrom": [10.5, 10.5, 30.0], "elements": "Si O O O O Si O Si O O O O O O O O Si O O O O Si Si O Si Si Si Si O O O O O O O O O Si O O O Si Si O O O Si O Si Si Si Si O O Si O O O O O O O Si Si O O Si Si O Si O O Hf O O O Hf O O Hf O Hf Hf Hf O O O Hf Hf Hf O O O O O O O O O O O Hf O Hf Hf O O O Hf Hf O Hf O Hf O O O O O Hf Hf O O O O O Hf O O O O Hf Hf O Hf O O O O O O O Hf Hf Ta O O O Ta O O O O O Ge O Ge Ge O O Ge Ge Ge O O O O O O", "tags": "1111100110011010000000000111011101111111110010011001101101101011000000012121111111212112121212121221222211211111112122222122211122122111222212221111111111111111111111111", "positions_angstrom": [[1.212, 8.867, 12.955], [5.795, 3.8, 11.624], [8.782, 0.93, 11.661], [1.071, 7.784, 11.759], [4.133, 0.116, 10.69], [8.188, 0.898, 7.129], [1.486, 5.811, 5.481], [2.711, 0.364, 11.362], [0.267, 5.435, 12.495], [5.612, 6.841, 7.477], [10.018, 4.666, 8.74], [7.883, 2.966, 10.165], [9.197, 3.646, 13.805], [2.063, 1.444, 8.1], [8.885, 9.08, 10.603], [3.98, 1.221, 6.152], [5.26, 0.381, 6.723], [0.76, 6.857, 7.796], [5.217, 0.581, 8.323], [10.128, 4.132, 6.233], [8.543, 2.496, 7.456], [6.962, 6.324, 8.276], [1.515, 7.2, 6.39], [6.756, 0.891, 6.317], [4.861, 9.972, 9.431], [1.422, 6.213, 11.656], [9.223, 2.124, 10.651], [9.279, 3.75, 15.403], [9.312, 0.175, 6.155], [6.138, 2.756, 14.018], [8.211, 4.983, 11.768], [2.861, 6.074, 12.387], [3.102, 7.544, 6.603], [10.24, 9.578, 12.938], [5.443, 5.396, 13.611], [2.422, 9.904, 12.6], [6.271, 9.41, 10.034], [6.749, 5.043, 16.836], [1.574, 10.477, 10.31], [10.205, 1.576, 9.477], [6.642, 5.401, 9.633], [5.272, 3.845, 13.177], [1.259, 4.335, 6.194], [4.125, 8.691, 8.738], [1.495, 5.736, 10.11], [7.865, 5.227, 7.41], [2.407, 1.551, 6.47], [2.357, 10.146, 16.71], [9.58, 4.353, 12.405], [0.943, 5.465, 8.617], [9.067, 4.085, 7.489], [7.757, 9.154, 9.437], [3.713, 3.484, 13.66], [0.387, 9.993, 8.02], [8.907, 9.852, 12.034], [6.222, 8.268, 18.626], [1.448, 0.438, 5.774], [7.102, 4.455, 18.366], [1.312, 1.513, 14.473], [7.754, 7.709, 8.708], [10.14, 3.171, 11.463], [8.077, 10.421, 8.475], [7.109, 4.305, 10.763], [6.687, 8.255, 16.883], [0.643, 8.482, 5.837], [5.111, 9.277, 6.398], [0.287, 9.986, 6.396], [4.492, 8.036, 7.281], [2.027, 2.975, 5.736], [0.948, 0.635, 9.021], [1.867, 4.512, 7.697], [3.567, 1.054, 18.739], [8.43, 9.784, 22.981], [7.178, 6.608, 17.232], [4.55, 9.777, 24.467], [8.7, 2.802, 20.791], [10.267, 1.21, 20.294], [8.759, 1.034, 18.929], [3.468, 9.769, 20.63], [3.505, 9.194, 15.47], [7.168, 8.002, 15.267], [4.654, 7.942, 20.272], [0.596, 1.023, 24.078], [4.8, 1.008, 20.423], [7.315, 1.035, 22.698], [0.728, 2.916, 20.301], [0.816, 0.933, 18.302], [5.847, 1.03, 24.092], [10.299, 8.232, 20.422], [3.187, 6.268, 22.987], [3.347, 8.051, 18.569], [1.741, 9.77, 24.505], [9.79, 4.971, 18.428], [4.55, 6.272, 24.469], [3.497, 6.244, 20.904], [1.742, 6.268, 24.506], [5.948, 9.726, 20.696], [6.995, 6.284, 24.519], [1.745, 2.769, 24.505], [0.614, 6.45, 20.525], [4.6, 4.528, 22.504], [0.598, 8.021, 24.082], [4.596, 1.025, 22.506], [0.597, 4.52, 24.081], [4.058, 6.719, 13.776], [8.039, 9.233, 17.313], [4.553, 2.78, 24.46], [5.254, 9.041, 16.474], [7.464, 2.625, 19.25], [3.722, 6.106, 17.526], [9.873, 7.179, 16.428], [7.478, 9.835, 19.386], [5.913, 2.996, 20.433], [10.28, 4.663, 20.39], [9.843, 1.035, 22.494], [3.471, 2.719, 20.916], [9.847, 8.029, 22.498], [4.6, 8.02, 22.509], [9.8, 9.784, 24.452], [5.846, 4.53, 24.094], [8.433, 6.284, 22.987], [6.272, 6.8, 20.901], [7.318, 8.032, 22.701], [6.996, 2.781, 24.514], [6.992, 9.781, 24.511], [8.829, 9.846, 20.888], [4.399, 4.432, 20.41], [8.436, 5.599, 20.661], [2.069, 1.02, 22.69], [9.801, 6.278, 24.46], [1.81, 5.814, 17.532], [8.431, 2.784, 22.983], [3.186, 9.771, 22.988], [0.922, 9.96, 20.477], [2.234, 9.842, 18.835], [0.402, 8.7, 18.402], [9.844, 4.532, 22.498], [2.073, 8.019, 22.697], [7.317, 4.537, 22.703], [2.069, 4.52, 22.692], [2.271, 2.478, 16.586], [9.803, 2.78, 24.454], [5.848, 8.028, 24.096], [3.185, 2.772, 22.983], [0.738, 1.226, 16.397], [8.571, 7.829, 19.416], [5.154, 2.194, 16.686], [7.576, 9.315, 12.78], [7.247, 6.395, 19.412], [4.907, 8.589, 13.728], [9.708, 2.364, 16.169], [5.216, 5.09, 16.435], [3.724, 3.981, 18.454], [7.807, 4.265, 15.901], [6.569, 9.188, 14.166], [2.65, 1.851, 11.969], [9.792, 8.796, 17.02], [2.783, 1.981, 13.718], [6.675, 0.285, 14.917], [3.971, 0.793, 14.515], [5.512, 1.548, 15.104], [0.147, 5.747, 17.124], [3.635, 2.442, 17.621], [6.288, 1.0, 18.964], [10.484, 4.773, 15.693], [5.124, 6.012, 19.006], [10.278, 10.102, 15.996], [3.63, 7.09, 15.702], [1.94, 8.309, 14.304]]}, "structure_after_r2SCAN": {"cell_angstrom": [10.5, 10.5, 30.0], "elements": "Si O O O O Si O Si O O O O O O O O Si O O O O Si Si O Si Si Si Si O O O O O O O O O Si O O O Si Si O O O Si O Si Si Si Si O O Si O O O O O O O Si Si O O Si Si O Si O O Hf O O O Hf O O Hf O Hf Hf Hf O O O Hf Hf Hf O O O O O O O O O O O Hf O Hf Hf O O O Hf Hf O Hf O Hf O O O O O Hf Hf O O O O O Hf O O O O Hf Hf O Hf O O O O O O O Hf Hf Ta O O O Ta O O O O O Ge O Ge Ge O O Ge Ge Ge O O O O O O", "tags": "1111100110011010000000000111011101111111110010011001101101101011000000012121111111212112121212121221222211211111112122222122211122122111222212221111111111111111111111111", "positions_angstrom": [[1.282, 8.955, 12.917], [5.841, 4.007, 11.673], [8.887, 0.983, 11.672], [1.21, 7.937, 11.655], [4.134, 0.104, 10.698], [8.188, 0.898, 7.129], [1.486, 5.811, 5.481], [2.745, 0.492, 11.376], [0.334, 5.601, 12.424], [5.612, 6.841, 7.477], [10.018, 4.666, 8.74], [7.913, 3.019, 10.224], [9.303, 3.932, 13.837], [2.063, 1.444, 8.1], [8.902, 9.116, 10.597], [3.98, 1.221, 6.152], [5.26, 0.381, 6.723], [0.76, 6.857, 7.796], [5.217, 0.581, 8.323], [10.128, 4.132, 6.233], [8.543, 2.496, 7.456], [6.962, 6.324, 8.276], [1.515, 7.2, 6.39], [6.756, 0.891, 6.317], [4.861, 9.972, 9.431], [1.515, 6.344, 11.597], [9.282, 2.197, 10.675], [9.413, 4.154, 15.42], [9.312, 0.175, 6.155], [6.198, 3.168, 14.109], [8.292, 5.108, 11.716], [2.94, 6.221, 12.34], [3.102, 7.544, 6.603], [10.274, 9.574, 12.943], [5.404, 5.738, 13.604], [2.397, 10.126, 12.672], [6.273, 9.407, 10.03], [6.885, 5.474, 16.852], [1.594, 10.571, 10.344], [10.224, 1.62, 9.473], [6.656, 5.43, 9.626], [5.299, 4.177, 13.205], [1.259, 4.335, 6.194], [4.125, 8.691, 8.738], [1.546, 5.78, 10.076], [7.865, 5.227, 7.41], [2.407, 1.551, 6.47], [2.435, 10.502, 16.693], [9.657, 4.506, 12.379], [0.943, 5.465, 8.617], [9.067, 4.085, 7.489], [7.762, 9.156, 9.44], [3.746, 3.752, 13.616], [0.387, 9.993, 8.02], [8.962, 9.902, 12.024], [6.292, 8.735, 18.633], [1.448, 0.438, 5.774], [7.229, 4.902, 18.384], [1.384, 1.852, 14.45], [7.754, 7.709, 8.708], [10.183, 3.26, 11.492], [8.077, 10.421, 8.475], [7.16, 4.391, 10.783], [6.765, 8.694, 16.915], [0.643, 8.482, 5.837], [5.111, 9.277, 6.398], [0.287, 9.986, 6.396], [4.492, 8.036, 7.281], [2.027, 2.975, 5.736], [0.948, 0.635, 9.021], [1.867, 4.512, 7.697], [3.658, 1.473, 18.748], [8.524, 10.268, 23.011], [7.254, 7.049, 17.281], [4.643, 10.261, 24.497], [8.8, 3.275, 20.829], [10.358, 1.665, 20.322], [8.846, 1.509, 18.951], [3.561, 10.241, 20.66], [3.606, 9.53, 15.489], [7.221, 8.379, 15.316], [4.734, 8.409, 20.303], [0.689, 1.506, 24.108], [4.875, 1.472, 20.452], [7.409, 1.519, 22.727], [0.815, 3.368, 20.322], [0.913, 1.362, 18.295], [5.941, 1.514, 24.121], [10.379, 8.7, 20.456], [3.281, 6.752, 23.016], [3.44, 8.497, 18.601], [1.834, 10.254, 24.535], [9.93, 5.384, 18.435], [4.643, 6.756, 24.498], [3.602, 6.716, 20.928], [1.836, 6.751, 24.535], [6.048, 10.191, 20.72], [7.089, 6.768, 24.549], [1.838, 3.253, 24.534], [0.69, 6.915, 20.562], [4.693, 5.011, 22.533], [0.692, 8.504, 24.112], [4.69, 1.509, 22.536], [0.69, 5.004, 24.111], [4.0, 7.063, 13.77], [8.126, 9.668, 17.325], [4.646, 3.263, 24.49], [5.339, 9.51, 16.466], [7.558, 3.098, 19.303], [3.855, 6.484, 17.548], [9.984, 7.591, 16.446], [7.564, 10.306, 19.409], [6.012, 3.492, 20.48], [10.374, 5.122, 20.414], [9.936, 1.518, 22.524], [3.558, 3.182, 20.936], [9.941, 8.513, 22.528], [4.694, 8.504, 22.539], [9.894, 10.268, 24.482], [5.94, 5.014, 24.123], [8.527, 6.767, 23.016], [6.358, 7.274, 20.927], [7.412, 8.516, 22.731], [7.089, 3.265, 24.543], [7.086, 10.265, 24.54], [8.922, 10.332, 20.909], [4.493, 4.884, 20.443], [8.52, 6.043, 20.667], [2.163, 1.504, 22.72], [9.895, 6.762, 24.49], [1.933, 6.237, 17.521], [8.525, 3.268, 23.012], [3.279, 10.255, 23.018], [1.019, 10.412, 20.5], [2.331, 10.275, 18.847], [0.466, 9.155, 18.431], [9.938, 5.016, 22.527], [2.167, 8.503, 22.726], [7.411, 5.021, 22.732], [2.163, 5.004, 22.721], [2.403, 2.846, 16.547], [9.897, 3.264, 24.484], [5.942, 8.511, 24.125], [3.279, 3.256, 23.013], [0.845, 1.613, 16.399], [8.642, 8.305, 19.462], [5.262, 2.49, 16.687], [7.612, 9.423, 12.761], [7.33, 6.854, 19.441], [4.94, 8.899, 13.722], [9.835, 2.78, 16.204], [5.351, 5.465, 16.457], [3.86, 4.372, 18.446], [7.965, 4.724, 15.923], [6.604, 9.481, 14.145], [2.79, 2.001, 11.925], [9.873, 9.208, 17.038], [2.858, 2.24, 13.67], [6.75, 0.63, 14.754], [4.058, 1.096, 14.498], [5.591, 1.873, 15.089], [0.269, 6.15, 17.116], [3.755, 2.834, 17.602], [6.371, 1.485, 19.026], [10.616, 5.189, 15.669], [5.233, 6.434, 19.035], [10.371, 10.491, 15.99], [3.795, 7.465, 15.751], [2.098, 8.348, 14.207]]}, "run_times": ["melt and quench of 2 cells with the learned potential PET-MAD, 64 runs (169 atoms): 2,138 to 6,758 s each on 4 vCPUs (AMD EPYC, Intel Xeon).", "r²SCAN relaxation, 127 runs (169 atoms): 109 to 902 s each on 16 vCPUs (AMD EPYC, Intel Xeon).", "HSE06 single point, 4 runs (169 atoms): 449 to 876 s each on 16 vCPUs (AMD EPYC, Intel Xeon)."]}